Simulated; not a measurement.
{"formula": "U3NpOs2", "space_group": "Cm", "property": "electric field gradients and quadrupole couplings", "method": {"name": "r²SCAN", "program": "dft", "known_error": "These runs use the DFT code's usual PAW data, as the ground state did."}, "notes": ["The gradients are for atoms at rest. Vzz is the tensor's principal value of largest size. A coupling is the size of eQVzz/h, for the isotope's tabulated quadrupole moment Q (Stone, IAEA, INDC(NDS)-0833, 2021). A site's number counts its element's sites in the structure's order.", "Spin–orbit coupling is left out, which can move the gradients at and beside U, Np and Os. In our tests it moved some heavy elements' by next to nothing, and Bi's in Bi₂Se₃ by over half.", "The gradients are those of the magnetic state, whose order, uneven filling of the orbitals or slight distortion can give a site a gradient or an asymmetry that the structure's symmetry forbids. Where it makes a site's atoms differ, the largest is given. An NQR line leaves out the hyperfine field of that order, which would split it.", "The remaining notes are on the crystal's structure and ground state.", "A partly filled 5f shell has several states in r²SCAN, and a calculation can end in one that is up to 0.1 eV per atom above the lowest, with another gap and another ranking of the magnetic orders. In our tests, r²SCAN's volumes for metals with moments on uranium, plutonium or americium ran from 6% too small to 15% too large.", "The ground state's moments on uranium and neptunium are the spins alone, without the orbital moments that spin–orbit coupling brings. The real moments on uranium and neptunium, and their order, may be quite different, and in many such metals they vanish.", "DFT can miss strong correlation in the 5f bands of uranium and neptunium, so the real states at the Fermi level may be quite different.", "r²SCAN can give a metal moments that are too large, or that the real one lacks, and can choose the wrong order."], "caution": "Some of these results are doubtful; see the notes after them.", "structure": {"cell": {"a": 10.125, "b": 4.567, "c": 5.93, "beta": 126.45}, "sites": [["U", "2a", 0, 0, 0], ["U", "2a", 0.0225, 0, 0.4563], ["U", "2a", 0.3499, 0, 0.37], ["Np", "2a", 0.338, 0, 0.9267], ["Os", "2a", 0.6462, 0, 0.9126], ["Os", "2a", 0.7057, 0, 0.4617]], "relaxed_in": "r²SCAN", "starting_structure": "a calculated one from the Alexandria database"}, "values": {"sites": {"U1": {"Vzz_1e21_V_per_m2": null}, "U2": {"Vzz_1e21_V_per_m2": null}, "U3": {"Vzz_1e21_V_per_m2": null}, "Np": {"Vzz_1e21_V_per_m2": null}, "Os1": {"Vzz_1e21_V_per_m2": 5.89, "asymmetry": 0.2, "Vzz_axis": "towards a neighbouring Os", "isotope": "189Os", "quadrupole_coupling_size_MHz": 122, "highest_NQR_line_MHz": 61.6}, "Os2": {"Vzz_1e21_V_per_m2": 5.99, "asymmetry": 0.06, "Vzz_axis": "towards a neighbouring Os", "isotope": "189Os", "quadrupole_coupling_size_MHz": 125, "highest_NQR_line_MHz": 62.3}}}, "ground_state": {"method": "r²SCAN", "program": "dft", "energy_above_hull_meV_per_atom": 42, "magnetic_order": "antiferromagnetic", "kind_of_order_is_decided_in_this_method": false}, "notes_on_the_results": {"notes": ["In 10²¹ V/m², Vzz comes out as −8.42 (asymmetry 0.25) at U1, +11.6 (asymmetry 0.81) at U2, −10.0 (asymmetry 0.43) at U3 and −10.7 (asymmetry 0.92) at Np. That isn't given as a value, since the f shell may be partly filled, and this calculation can't be relied on for which of its orbitals are filled.", "By Löwdin's projections in the DFT code, Os1's d orbitals hold 6.72 electrons, and dxy + dx²−y² − (dxz + dyz)/2 − dz² is +0.11, with z along the axis of Vzz; Os2's d orbitals hold 6.72 electrons, and dxy + dx²−y² − (dxz + dyz)/2 − dz² is +0.11, with z along the axis of Vzz. These counts move charge from anions to cations, so they compare only between sites with like neighbours, and to about 0.03 electron. A positive imbalance makes Vzz more positive, but uneven p orbitals, which aren't counted, often outweigh it.", "We haven't compared a gradient at Os1 and Os2 with measurement, so the known error doesn't cover it.", "Where the asymmetry is near 1, Vzz's sign and axis say little."]}, "run_times": {"this_property": ["r²SCAN single point with electric field gradients (12 atoms, 980 k-points, spin-polarised): 2.8 min on 16 vCPUs (Intel Xeon).", "r²SCAN single point with electric field gradients on a coarser k-mesh as a check (12 atoms, 480 k-points, spin-polarised): 3.4 min on 16 vCPUs (Intel Xeon).", "r²SCAN single point (12 atoms, 480 k-points, spin-polarised): 7.3 min on 16 vCPUs (Intel Xeon).", "Together these used 3.6 vCPU-hours."]}}